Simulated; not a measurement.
{"formula": "ReB4", "space_group": "P6_3/mmc", "property": "the elastic constants, and the bulk, shear and Young's moduli", "method": {"name": "small strains, starting from the crystal as relaxed in optB88-vdW", "program": "VASP 6.6.1", "run_in": "optB88-vdW", "as_run": ["VASP strained the relaxed crystal, in optB88-vdW."], "by_quantity": ["bulk modulus: optB88-vdW, Hill's mean"], "in_general": "The cell is strained slightly along each independent direction, its atoms are relaxed, and the elastic constants are read from the stresses, in the ground state's own method and magnetic order. The moduli are Hill's means for a dense polycrystal at 0 K. They say how a perfect crystal gives at first, and nothing of when it yields or breaks. Our DFT code, VASP or ABINIT gives the forces and stresses, and our own scripts fit the constants to them. Outside our DFT code they also relax the atoms, and they correct VASP's stress for its cutoff."}, "notes": ["VASP strained the relaxed crystal, in optB88-vdW."], "structure": {"cell": {"a": 2.943, "c": 10.837}, "sites": [["Re", "2c", "1/3", "2/3", 0.25], ["B", "4f", "1/3", "2/3", 0.0419], ["B", "4f", "1/3", "2/3", 0.6148]], "relaxed_in": "optB88-vdW", "starting_structure": "a guess, made by putting its elements into the structure of WB4 from the Open Quantum Materials Database"}, "values": {"bulk_modulus_in_GPa": 303, "shear_modulus_in_GPa": 211, "Young's_modulus_in_GPa": 513}, "notes_on_the_results": {"notes": ["Elastic constants in GPa (atoms relaxed under strains of about 2%, x along a and y in the plane of a and b): C₁₁ = 555, C₁₂ = 119, C₁₃ = 122, C₃₃ = 978, C₄₄ = 156.", "A polycrystal, by Hill's mean: bulk modulus 303 GPa, shear modulus 211 GPa, Young's modulus 513 GPa, Poisson's ratio 0.22."]}, "run_times": {"this_calculation": ["The learned potential PET-OMat, finite-difference Hessian to precondition DFT's relaxation, 4 runs (10 atoms): 10 to 12 s each on 4 vCPUs (AMD EPYC), summing to 44 s.", "VASP, optB88-vdW relaxation in a fixed cell for the elastic constants, 4 runs (10 atoms, 2,400 k-points): from 3.6 min (3 steps) to 12 min (4 steps) on 16 vCPUs, summing to 30 min.", "Together these used 8.0 vCPU-hours."]}}